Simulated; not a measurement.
{"formula": "Mg2MnRhAs2", "space_group": "Ibam", "property": "altermagnetism and spin splitting", "method": {"name": "r²SCAN", "program": "dft", "known_error": "Its classing of a given order agreed with a second analysis for all 137 antiferromagnets in our tests, so it is as sure as the calculated order and structure."}, "notes": ["The remaining notes are on the crystal's structure and ground state.", "r²SCAN can give a metal moments that are too large, or that the real one lacks, and can choose the wrong order."], "structure": {"cell": {"a": 5.599, "b": 12.639, "c": 5.774}, "sites": [["Mg", "8j", 0.2236, 0.3395, 0], ["Mn", "4a", 0, 0, 0.25], ["Rh", "4b", 0.5, 0, 0.25], ["As", "8j", 0.231, 0.1283, 0]], "relaxed_in": "r²SCAN", "starting_structure": "a calculated one from the Alexandria database"}, "values": {"is_altermagnet": false, "largest_spin_moment_within_a_sphere_μB": 3.62}, "ground_state": {"method": "r²SCAN", "program": "dft", "energy_above_hull_meV_per_atom": 74, "magnetic_order": "antiferromagnetic"}, "notes_on_the_results": {"notes": ["In the calculated order, spins are opposed in all of the Mn–Mn pairs at 2.89 Å. The real crystal's pattern can be another.", "It isn't an altermagnet, since a translation takes one spin's atoms to the other's, which makes the two spins' bands the same at every k-point. None of the orders that were searched is one."]}}